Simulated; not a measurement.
{"formula": "LaSnBr5", "space_group": "P2_1/m", "property": "Bader charges", "method": {"name": "r²SCAN+rVV10, with Bader's analysis of the density", "program": "our DFT code", "known_error": "In our tests on over 100 crystals, our DFT code's and VASP's mean charges of an element differed by 0.01 e in the median, and by about 0.3 e at most, in perchlorates, where our DFT code's match a calculation with all the electrons."}, "notes": ["Sites are numbered by element in the order of the structure's list, and are given only where an element's atoms differ by 0.05 e or more.", "A Bader charge is not an oxidation state: in a salt it's usually smaller, and in an alloy it also counts how the atoms share the space.", "Our own script averages the atoms' charges, and gives any maximum of the density on a bond between two like atoms of a non-metal or metalloid to those atoms.", "The values leave out spin–orbit coupling.", "The remaining notes are on the crystal's structure and ground state.", "The gap of a halide in r²SCAN+rVV10 is typically 25 to 35% too narrow, by our tests."], "structure": {"cell": {"a": 7.781, "b": 4.407, "c": 13.533, "beta": 89.03}, "sites": [["La", "2e", 0.082, 0.25, 0.1542], ["Sn", "2e", 0.5848, 0.25, 0.6347], ["Br", "2e", 0.1421, 0.25, 0.7779], ["Br", "2e", 0.1423, 0.25, 0.3775], ["Br", "2e", 0.4485, 0.25, 0.1771], ["Br", "2e", 0.6547, 0.25, 0.4289], ["Br", "2e", 0.806, 0.25, 0.9886]], "relaxed_in": "r²SCAN+rVV10", "starting_structure": "a calculated one from the Alexandria database"}, "values": {"mean_charges_e": {"La": 1.99, "Sn": 1.19, "Br": -0.64}, "charges_of_unlike_sites_e": {"Br1": -0.66, "Br2": -0.62, "Br3": -0.65, "Br4": -0.57, "Br5": -0.68}, "mean_basin_volumes_Å3": {"La": 21.4, "Sn": 24.0, "Br": 36.6}}, "ground_state": {"method": "r²SCAN+rVV10", "program": "our DFT code", "energy_above_hull_meV_per_atom": 72, "magnetic_order": "none"}, "run_times": {"this_property": ["Our DFT code, r²SCAN+rVV10 single point with Bader charges (14 atoms, 100 k-points): 8 s on 16 vCPUs (AMD EPYC)."]}}